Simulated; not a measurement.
{"formula": "GaHfS", "space_group": "P4/nmm", "property": "optical response and colour of a metal", "method": {"name": "r²SCAN", "program": "dft", "known_error": "In our tests on 21 metals, its reflectance near 633 nm missed the measured one by 4 percentage points in the median, but by 19 to 28 in copper, TiN and AuAl₂, and in an earlier test by 38 in VN."}, "notes": ["The spectrum is that of independent particles, without local fields or spin–orbit coupling. The free electrons' damping isn't calculated, but taken as 0.1 eV. The transitions between bands are smeared by 0.1 eV, and their lifetimes, which would smooth peaks and dips, are left out.", "A reflectance is a flat surface's at normal incidence, and the colour is that of its mirror reflection in daylight. They and ε are means over polarisations. The film is free-standing and has that mean ε, and the sunlight is AM1.5G. The sphere is far smaller than the wavelength, and a value for a range is a mean over photon energy. The dip is the lowest clear local minimum from 390 to 750 nm, and its place is only rough.", "The lowest plasmon is taken as the first energy at which ε₁ rises through zero with an ε₂ under 2, or under 5 if that zero is sharp. The strongest peak of energy loss can lie far higher. Over 8 eV ε₁ often grazes zero, so the plasmon can be many eV wide, and another zero could have counted. Its energy hasn't been tested against measurement."], "values": {"unscreened_plasma_energy_of_free_electrons_eV": 4.89, "least_unscreened_plasma_energy_over_polarisations_eV": 1.38, "polarisation_of_plasmon_and_onset": "across c", "lowest_plasmon_eV": 19.65, "interband_onset_eV": null, "reflectance_percent": {"450 nm": 34, "550 nm": 42, "633 nm": 40, "650 nm": 41}, "permittivity_at_633_nm": {"ε1": 5.8, "ε2": 10}, "dip_in_reflectance": {"wavelength_nm": 450, "reflectance_percent": 34}, "interband_ε2": {"0.5 eV": 20, "0.75 eV": 13, "1 eV": 7.3, "1.25 eV": 7.0, "1.5 eV": 13, "2 eV": 10, "3 eV": 9.8, "5 eV": 11}, "colour_CIELAB": {"L*": 70, "a*": -2, "b*": 7, "C*": 7}, "sunlight_absorbed_by_an_opaque_piece_percent": 50, "daylight_through_a_10_nm_film_percent": 37, "width_of_hyperbolic_range_eV": 0.39, "absorption_of_a_small_sphere_in_water_um2_per_um3": {"400 to 700 nm": 16, "700 to 1350 nm": 8.1}, "mean_interband_ε2_from_800_to_2500_nm": 11}, "structure": {"origin_choice": 2, "cell": {"a": 3.559, "c": 8.231}, "sites": [["Ga", "2a", 0.75, 0.25, 0], ["Hf", "2c", 0.25, 0.25, 0.2827], ["S", "2c", 0.25, 0.25, 0.617]], "relaxed_in": "r²SCAN", "starting_structure": "a calculated one from the Alexandria database"}, "ground_state": {"method": "r²SCAN", "program": "dft", "energy_above_hull_meV_per_atom": 30, "magnetic_order": "none"}, "notes_on_the_results": {"notes": ["The free electrons' plasma energy is 4.89 eV (5.9 across c and 1.4 along c). The plasmon is given for light polarised across c, where the crystal conducts best. That polarisation's ε₁ first rises through zero at 1.88 eV, but with an ε₂ of 9.4 that is too damped to count as a plasmon. The lowest zero that is sharp, or has little loss, is the plasmon at 19.65 eV.", "Up to 8 eV, the mean ε₂ of the transitions between bands has local peaks of 13 at 1.6 eV, 15 at 3.9 eV and 11 at 6.2 eV. For light polarised across c, the ε₂ of the transitions between bands is already over 1 at 0.3 eV, the lowest energy that is looked at, so no onset is given. A clear window, in which it stays under 1 just above the plasmon, is looked for only where the plasmon lies under 5 eV.", "At 633 nm, depending on the polarisation, it reflects 39% across c and 42% along c, a contrast of 3 points.", "Between 0.5 and 5 eV, a small sphere of it in water absorbs with its most prominent peak at 1.31 eV, where its cross-section for each volume is 13 μm² per μm³ and ε is −4.5 + 7.4i for the polarisation that absorbs most. By 5 eV that cross-section has risen further, to 42. The sphere's plasmon needs ε₁ near −3.5 and a small ε₂.", "From 0.88 eV to 1.27 eV the crystal is hyperbolic: ε₁ is negative for one polarisation and positive for another, and in both larger in size than ε₂. The loss matters least at 1.12 eV, where ε is −16 + 7.2i across c and 16 + 11i along c. Its lower end is set by the positive ε₁, and just beyond it ε is 13 + 14i along c. Its upper end is set by the negative ε₁, and just beyond it ε is −6.3 + 6.9i across c. The next widest such range is from 0.32 to 0.69 eV."]}, "run_times": {"this_property": ["r²SCAN single point with independent-particle optics (6 atoms, 576 k-points, 88 bands, k·p interpolation between the k-points): 55 s on 4 vCPUs (AMD EPYC)."]}}